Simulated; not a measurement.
{"formula": "Ca2LaRuO6", "space_group": "P-1", "property": "electric field gradients and quadrupole couplings", "method": {"name": "r²SCAN", "program": "dft", "known_error": "In our tests on 74 crystals, none a known magnet or with a U, 83 quadrupole couplings lay typically 10% from the measured ones, but small ones can be far off, and in four salts with nearly degenerate d orbitals Fe's Mössbauer splittings were mostly 1.6 to 3 times too large."}, "notes": ["The gradients are for atoms at rest. Vzz is the tensor's principal value of largest size. A coupling is the size of eQVzz/h, for the isotope's tabulated quadrupole moment Q (Stone, IAEA, INDC(NDS)-0833, 2021). A site's number counts its element's sites in the structure's order.", "The gradients are those of the magnetic state, whose order, uneven filling of the orbitals or slight distortion can give a site a gradient or an asymmetry that the structure's symmetry forbids. Where it makes a site's atoms differ, the largest is given. An NQR line leaves out the hyperfine field of that order, which would split it.", "The remaining notes are on the crystal's structure and ground state.", "r²SCAN can choose the wrong magnetic order, or give one to a crystal that really has none."], "caution": "Some of these results are doubtful; see the notes after them.", "values": {"sites": {"Ca1": {"Vzz_1e21_V_per_m2": -0.79, "asymmetry": 0.79, "isotope": "43Ca", "quadrupole_coupling_size_MHz": 0.781, "highest_NQR_line_MHz": 0.156}, "Ca2": {"Vzz_1e21_V_per_m2": -1.5, "asymmetry": 0.36, "isotope": "43Ca", "quadrupole_coupling_size_MHz": 1.48, "highest_NQR_line_MHz": 0.312}, "Ca3": {"Vzz_1e21_V_per_m2": -3.43, "asymmetry": 0.47, "isotope": "43Ca", "quadrupole_coupling_size_MHz": 3.38, "highest_NQR_line_MHz": 0.708}, "La": {"Vzz_1e21_V_per_m2": -7.75, "asymmetry": 0.24, "Vzz_axis": "at 40° to its shortest bond (to O)", "isotope": "139La", "quadrupole_coupling_size_MHz": 38.6, "highest_NQR_line_MHz": 8.22}, "Ru1": {"Vzz_1e21_V_per_m2": -1.11, "asymmetry": 0.83, "isotope": "101Ru", "quadrupole_coupling_size_MHz": 12.3, "highest_NQR_line_MHz": 3.36}, "Ru2": {"Vzz_1e21_V_per_m2": -3.36, "asymmetry": 0.74, "isotope": "101Ru", "quadrupole_coupling_size_MHz": 37.4, "highest_NQR_line_MHz": 10.3}, "O1": {"Vzz_1e21_V_per_m2": 5.99, "asymmetry": 0.27, "isotope": "17O", "quadrupole_coupling_size_MHz": 3.71, "highest_NQR_line_MHz": 1.1}, "O2": {"Vzz_1e21_V_per_m2": 5.94, "asymmetry": 0.46, "isotope": "17O", "quadrupole_coupling_size_MHz": 3.67, "highest_NQR_line_MHz": 1.06}, "O3": {"Vzz_1e21_V_per_m2": 5.15, "asymmetry": 0.45, "isotope": "17O", "quadrupole_coupling_size_MHz": 3.19, "highest_NQR_line_MHz": 0.922}, "O4": {"Vzz_1e21_V_per_m2": 5.24, "asymmetry": 0.52, "isotope": "17O", "quadrupole_coupling_size_MHz": 3.24, "highest_NQR_line_MHz": 0.928}, "O5": {"Vzz_1e21_V_per_m2": 5.79, "asymmetry": 0.56, "isotope": "17O", "quadrupole_coupling_size_MHz": 3.58, "highest_NQR_line_MHz": 1.02}, "O6": {"Vzz_1e21_V_per_m2": 5.96, "asymmetry": 0.15, "isotope": "17O", "quadrupole_coupling_size_MHz": 3.69, "highest_NQR_line_MHz": 1.1}}}, "structure": {"cell": {"a": 5.601, "b": 5.851, "c": 8.095, "alpha": 89.43, "beta": 89.76, "gamma": 89.95}, "sites": [["Ca", "1a", 0, 0, 0], ["Ca", "1h", 0.5, 0.5, 0.5], ["Ca", "2i", 0.0166, 0.553, 0.2445], ["La", "2i", 0.4868, 0.0577, 0.2521], ["Ru", "1b", 0, 0, 0.5], ["Ru", "1e", 0.5, 0.5, 0], ["O", "2i", 0.0992, 0.0545, 0.7285], ["O", "2i", 0.176, 0.2754, 0.43], ["O", "2i", 0.2221, 0.3158, 0.058], ["O", "2i", 0.2912, 0.8243, 0.4598], ["O", "2i", 0.3269, 0.7815, 0.0579], ["O", "2i", 0.3863, 0.5389, 0.772]], "relaxed_in": "r²SCAN", "starting_structure": "a calculated one from the Alexandria database"}, "ground_state": {"method": "r²SCAN", "program": "dft", "energy_above_hull_meV_per_atom": 0, "magnetic_order": "antiferromagnetic"}, "notes_on_the_results": {"notes": ["Where the asymmetry is near 1, Vzz's sign and axis say little.", "The remaining notes are on the crystal's structure and ground state.", "Without a U, the gap in r²SCAN of a compound with moments on an open d shell can be several times too narrow.", "The ground state leaves out spin–orbit coupling, which is strong on Ru, and can change or remove the moments, and with them the order and any gap."]}, "run_times": {"this_property": ["r²SCAN single point with electric field gradients (40 atoms, 90 k-points, spin-polarised): 73 s on 16 vCPUs (AMD EPYC)."]}}